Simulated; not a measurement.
{"formula": "YRh2In2", "space_group": "P2_1/m", "property": "plasma frequency and Fermi velocity", "method": {"name": "r²SCAN", "program": "The DFT code and BoltzTraP2 26.3.1", "known_error": "In our tests on 28 metals, its plasma frequencies missed the measured ones by 13% in the median and were mostly too high, most of all in the magnets Fe and FeSn, at 1.7 and 2.6 times the measured."}, "notes": ["BoltzTraP2 interpolated the bands from 2055 irreducible k-points. The sums over the Fermi surface are at 300 K, without spin–orbit coupling. The plasma frequency is Drude's, unscreened. All electrons are taken to have one mean free path λ, which isn't calculated. Correlations that make electrons heavier are left out."], "structure": {"cell": {"a": 5.193, "b": 4.615, "c": 8.873, "beta": 105.28}, "sites": [["Y", "2e", 0.1902, 0.25, 0.2682], ["Rh", "2e", 0.1113, 0.25, 0.9091], ["Rh", "2e", 0.7006, 0.25, 0.529], ["In", "2e", 0.2481, 0.25, 0.6362], ["In", "2e", 0.6489, 0.25, 0.9732]], "relaxed_in": "r²SCAN", "starting_structure": "a calculated one from the Alexandria database"}, "values": {"plasma_frequency_eV": 3.53, "rms_fermi_velocity_1e5_m_per_s": 4.21, "resistivity_times_mean_free_path_1e-16_ohm_m2": 17.9, "lowest_plasma_frequency_eV": 2.69, "highest_plasma_frequency_eV": 3.92, "resistivity_times_mean_free_path_along_best_axis_1e-16_ohm_m2": 14.4, "resistivity_times_mean_free_path_along_worst_axis_1e-16_ohm_m2": 28.7}, "ground_state": {"method": "r²SCAN", "program": "dft", "energy_above_hull_meV_per_atom": 95, "magnetic_order": "none"}, "notes_on_the_results": {"notes": ["The plasma frequency is 3.92 eV at 3° from a, 3.84 along b and 2.69 at 3° from the normal to the ab plane, with a root mean square of 3.53. On their own k-mesh, these sums have 0.55 states per eV and atom at the Fermi level.", "The resistivity times λ is 14.4 × 10⁻¹⁶ Ω m² along a, 15.7 along b and 28.7 normal to the ab plane, with a harmonic mean of 17.9."]}, "run_times": {"this_property": ["r²SCAN single point with band energies, 8 runs (10 atoms, 252 k-points): from 11 s (bands at 288 k-points) to 28 s (bands at 1,027 k-points) on 16 vCPUs (AMD EPYC), summing to 2.3 min.", "BoltzTraP2, band interpolation and Boltzmann transport, 4 runs (10 atoms): from 3 s (6 bands, 112 irreducible k-points) to 19 s (6 bands, 2,055 irreducible k-points) on 4 vCPUs (AMD EPYC), summing to 31 s.", "Together these used 39 vCPU-minutes."]}}